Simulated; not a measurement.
{"formula": "Tl2CeBr5", "space_group": "Pnma", "property": "core-level shift in X-ray photoemission", "of": {"line": "Tl 4f", "reference": "thallium, in space group 194"}, "method": {"name": "r²SCAN without a U or spin–orbit coupling, with a core electron taken out of one atom in a supercell of 64 atoms, and the valence electrons relaxed (ΔSCF). Our own script subtracts the reference crystal's result", "program": "VASP 6.6.1, with our DFT code and pydefect 0.10.1 for a charged supercell's images", "known_error": "Our only tests on magnets were ten lines of Fe, Co, Ni, NiO, Co₃Sn₂S₂, CuBi₂O₄ and VN (to which r²SCAN gives moments), of which divalent Cu's lay 1.5 eV below the measured one, and the others from 0.7 below to 0.4 above, while in ionic oxides without moments most lines were about 1 eV too high."}, "notes": ["The hole leaves the supercell charged. The screening part includes a correction of +0.33 eV for its periodic images, with the electrons' permittivity of 4.6 to 4.9 that our DFT code gives in PBEsol+U.", "Counted from the valence band's top, as the known error's measurements of such crystals are too, a shift tells as much of that top as of the atom's charge. Counted from the Fermi level, as most spectra are, the line would lie higher by up to that top's real distance from the conduction band. The top is r²SCAN's, whose error differs between kinds of state, so a small shift between two crystals with unlike tops may be the functional's.", "The f states of Ce are treated as ordinary bands, without spin–orbit coupling or a correction for their correlation. If they lie at the valence band's top, the energy, which is counted from there, is less sure than usual.", "A positive shift is a higher binding energy than the reference's. The initial-state part is from the level's depth in the ground state, and the screening part is positive where the hole is screened less well than in the reference. Satellites, vibrations and surfaces are left out.", "The level's depth is from the crystal's own cell, and the screening part from two runs of the supercell with the same settings, with the hole and without. There the hole's atom is a species of its own, and the others may have softer PAW files.", "The reference was calculated at its measured structure.", "The remaining notes are on the crystal's structure and ground state.", "In our tests on UO₂, CeO₂ and CeF₃, the gap in r²SCAN+U was about 1 to 3 eV too narrow (against the measured gaps in Chen and Kaltsoyannis, J. Phys. Chem. C 126, 11426, 2022; Lukens et al., Chemical Science, 2023; and Itoh et al., Journal of Luminescence, 2009).", "r²SCAN+U can choose the wrong magnetic order, or give one to a crystal that really has none."], "caution": "The crystal's structure or ground state is in some doubt; see the notes after the results.", "structure": {"cell": {"a": 13.401, "b": 9.298, "c": 8.525}, "sites": [["Tl", "8d", 0.1704, 0.0071, 0.0609], ["Ce", "4c", 0.0057, 0.25, 0.5749], ["Br", "4c", 0.0052, 0.25, 0.9298], ["Br", "4c", 0.1876, 0.25, 0.381], ["Br", "4c", 0.2912, 0.25, 0.8412], ["Br", "8d", 0.0746, 0.5453, 0.6723]], "relaxed_in": "r²SCAN+U (U = 1 eV on Ce)", "starting_structure": "a calculated one from the Alexandria database"}, "values": {"binding_energy_from_the_valence_band_top_eV": 118.4, "binding_energy_shift_eV": 0.6, "initial_state_part_eV": -1.02, "screening_part_eV": 1.62, "counted_from": "the valence band's top", "reference_counted_from": "the Fermi level"}, "ground_state": {"method": "r²SCAN+U", "program": "our DFT code", "energy_above_hull_meV_per_atom": 0, "magnetic_order": "ferromagnetic", "kind_of_order_is_decided_in_this_method": false}, "notes_on_the_results": {"notes": ["The spins were started in the crystal's ferromagnetic order, but without its U. The reference, thallium, is calculated with no moments allowed, so any shift includes what the moments themselves do.", "The remaining notes are on the crystal's structure and ground state.", "The magnetic order is undecided, since the lowest states are too close to rank with confidence.", "The gap depends on the order: in r²SCAN+U and on the same k-points, another state, with opposed spins and no net moment, has a gap that is 0.07 eV wider."]}, "run_times": {"this_property": ["Our DFT code, PBEsol+U DFPT permittivity and Born charges with their ground state (32 atoms, 36 k-points, 144-point k-mesh for the field's response in a reduced basis, spin-polarised): 32 min on 32 vCPUs (Intel Xeon).", "pydefect, image-charge correction: 1 s on 4 vCPUs (Intel Xeon).", "Its runs, timed or not, include those on its reference."]}}